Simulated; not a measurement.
{"material": "Er₂Pt on AlN(000-1)", "family": "contacts to nitride semiconductors", "design": {"semiconductor": "AlN", "face": "(000-1)", "contact": "Er2Pt"}, "name": "Er₂Pt on AlN(000-1)", "semiconductor": "AlN", "semiconductor_face": "(000-1)", "contact": "Er2Pt", "contact_structure": "relaxed from COD 1524412", "contact_space_group": "Pnma", "spin": "none, so any magnetic order is left out", "terminating_element": null, "segregated_element": null, "method": "Periodic cells of alternating semiconductor and contact, each with two interfaces and its own orientation of the contact, which takes the strain. The learned potential PET-MAD chose each cell's endings and arrangement. Our DFT code then relaxed all but the semiconductor's middle in r²SCAN (PAW, 480 eV). A barrier joins r²SCAN's Fermi level to the bulk's HSE06 band edges through the electrostatic potential in that middle, with spin–orbit coupling in the valence edge. It is the named face's, and the interface energy is the mean of that face's and the opposite one's. The interface energy is against the bulk semiconductor and the strained contact, whose strain energy is the learned potential's, at the chemical potentials given, which are in the middle of any range that is left free, and against the pure element for any added atoms. That with no reservoir has each cell at the potentials that favour it least, of those that the two crystals allow. A relaxation has settled once its forces are under 0.12 eV/Å and the next step promises under 0.03 eV, or once they are under 0.35 eV/Å and two steps have gained under 0.03 eV.", "check_against_measurements": {"summary": "This method failed its comparison with measurements on such contacts. Against published electron barriers of 13 contacts on GaN and AlN, it was 1.16 eV off (root mean square), though studies of n-type and p-type layers differ by more than that among themselves. Within one study, the difference between two contacts was 1.00 eV off, which is worse than the 0.42 eV of predicting none. AlGaN₂, BN, most compounds and interface energies are unchecked. That comparison came before the search was made to favour stoichiometric faces, and a rerun of most of its cases was still worse than predicting none. The calculated gaps of GaN and AlN are 3.15 and 5.61 eV, against a measured 3.43 (Liu et al., MRS Proceedings) and 6.02 (Physical Review B 82, 075208, 2010). So these values are this method's, and aren't known to be a real contact's.", "properties": {}}, "known_limit": "Where our DFT code holds a lanthanide's 4f shell in the core, it uses pslibrary's PAW files with an added f projector. That projector was set by agreement with VASP, so a repeat in VASP isn't wholly independent.", "notes": ["with one cell, the barrier is that of the arrangement found, and another search could give a different one", "on this polar face the barrier is rough, as the potential's slope in the semiconductor's middle is followed in a straight line to the face", "the 4f electrons of Er are held in the core, as for a trivalent atom", "every interface is clean and at 0 K; the search lets the outer 3 to 4 Å of each crystal mix, which for a reactive metal can take up most or all of the contact, as that may be only 11 Å thick", "the search is short and can miss the lowest arrangement, and the barriers have no image lowering or band bending", "the k-mesh is shifted to leave out the zone's centre, so states at a band's very edge aren't sampled; a negative barrier means that the Fermi level lies in the band, and its size is rough", "VASP supplied the band edges' small steps from the k-mesh to the true extrema, and the spin–orbit shift", "the learned potential was given Y in place of Er", "in choosing the cells, any more or less N than a stoichiometric face has was priced at whichever end of the semiconductor's range of chemical potentials favours it least", "the search could add or remove outer atoms, so the element that meets the contact needn't be the one that usually ends this face"], "electron_barrier_eV": 1.99, "hole_barrier_eV": 3.61, "hse06_band_gap_eV": 5.61, "interface_energy_J_per_m2": 1.24, "interface_energy_with_no_reservoir_J_per_m2": 1.41, "values_are": "means over the cells", "cells_without_a_result": 0, "barrier_standard_error_eV": 0.27, "barrier_standard_error_is": "from the 0.27 eV by which such a contact's cells usually scatter", "chemical_potentials_against_the_elements_eV": {"Al": -1.63, "N": -1.63, "Er": -0.82, "Pt": -1.63}, "cells": [{"contact_face": "(100)", "contact_strains_percent": [-1.1, -6.9], "area_angstrom2": 75.2, "formula": "Al81Er30N81Pt16", "electron_barrier_eV": 1.99, "hole_barrier_eV": 3.61, "interface_energy_J_per_m2": 1.24, "rough_electron_barrier_at_the_opposite_face_eV": 2.57, "k_mesh": [4, 4, 1], "largest_force_eV_per_angstrom": 0.073, "relaxation_settled": true, "thickest_mixed_layer_angstrom": 0.0, "contact_atoms": 46, "contact_atoms_over_3.6_angstrom_from_the_semiconductors": 31, "structure_from_the_learned_potential": {"lattice_angstrom": [[9.318, 0.0, 0.0], [4.659, 8.069, 0.0], [3.995, -0.249, 37.632]], "species": ["Er", "Er", "Er", "Er", "Er", "Er", "Er", "Er", "Pt", "Pt", "Pt", "Pt", "Al", "Al", "Al", "Al", "Al", "Al", "Al", "Al", "Al", "N", "N", "N", "N", "N", "N", "N", "N", "N", "Al", "Al", "Al", "Al", "Al", "Al", "Al", "Al", "Al", "N", "N", "N", "N", "N", "N", "N", "N", "N", "Al", "Al", "Al", "Al", "Al", "Al", "Al", "Al", "Al", "N", "N", "N", "N", "N", "N", "N", "N", "N", "Al", "Al", "Al", "Al", "Al", "Al", "Al", "Al", "Al", "N", "N", "N", "N", "N", "N", "N", "N", "N", "Al", "Al", "Al", "Al", "Al", "Al", "Al", "Al", "Al", "N", "N", "N", "N", "N", "N", "N", "N", "N", "Al", "Al", "Al", "Al", "Al", "Al", "Al", "Al", "Al", "N", "N", "N", "N", "N", "N", "N", "N", "N", "Al", "Al", "Al", "Al", "Al", "Al", "Al", "Al", "Al", "N", "N", "N", "N", "N", "N", "N", "N", "N", "Al", "Al", "Al", "Al", "Al", "Al", "Al", "Al", "Al", "N", "N", "N", "N", "N", "N", "N", "N", "N", "Al", "Al", "Al", "Al", "Al", "Al", "Al", "Al", "Al", "N", "N", "N", "N", "N", "N", "N", "N", "N", "Er", "Er", "Er", "Er", "Er", "Er", "Pt", "Pt", "Pt", "Pt", "Er", "Er", "Er", "Er", "Er", "Er", "Er", "Er", "Pt", "Pt", "Pt", "Pt", "Er", "Er", "Er", "Er", "Er", "Er", "Er", "Er", "Pt", "Pt", "Pt", "Pt"], "cartesian_positions_angstrom": [[9.323, 3.327, -15.235], [4.661, 2.552, -15.2], [4.665, 6.202, -14.263], [9.329, 6.678, -13.663], [7.473, 1.019, -13.635], [1.853, 1.019, -13.625], [2.677, 3.979, -12.825], [6.643, 3.975, -12.822], [4.661, 1.551, -12.641], [9.318, 2.98, -12.451], [11.888, 6.71, -12.4], [6.768, 6.707, -12.402], [4.66, 8.028, -10.411], [4.661, 2.647, -10.341], [10.872, 8.032, -10.328], [7.768, 8.032, -10.326], [10.767, 2.66, -10.261], [7.873, 2.66, -10.256], [9.319, 5.316, -10.21], [6.237, 5.508, -10.145], [12.403, 5.506, -10.141], [3.08, 3.618, -9.836], [6.242, 3.619, -9.838], [4.66, 0.869, -9.696], [1.551, 0.867, -9.71], [7.769, 0.867, -9.708], [4.661, 6.313, -9.596], [10.808, 6.279, -9.578], [7.831, 6.279, -9.576], [9.321, 3.587, -9.516], [3.097, 3.587, -7.798], [6.221, 3.588, -7.799], [4.659, 0.885, -7.771], [1.552, 0.883, -7.772], [7.766, 0.882, -7.772], [4.66, 6.298, -7.7], [10.846, 6.283, -7.686], [7.791, 6.283, -7.684], [9.319, 3.586, -7.652], [4.66, 2.701, -7.252], [3.103, 5.368, -7.195], [6.217, 5.368, -7.194], [1.576, 2.676, -7.188], [7.742, 2.677, -7.189], [6.212, 0.011, -7.168], [3.107, 0.011, -7.169], [9.318, 0.016, -7.163], [9.319, 5.376, -7.11], [0.001, 0.009, -5.256], [10.883, 2.681, -5.265], [12.424, 5.372, -5.265], [7.765, 8.078, -5.259], [4.66, 2.692, -5.294], [6.213, 5.372, -5.265], [10.872, 8.077, -5.259], [7.754, 2.681, -5.266], [9.319, 5.379, -5.223], [7.764, 0.897, -4.684], [9.318, 3.573, -4.696], [10.878, 6.279, -4.687], [1.554, 0.897, -4.684], [3.112, 3.582, -4.696], [4.659, 6.274, -4.701], [4.659, 0.906, -4.695], [6.206, 3.583, -4.696], [7.758, 6.279, -4.687], [7.765, 0.897, -2.781], [9.318, 3.586, -2.781], [10.871, 6.276, -2.781], [1.553, 0.897, -2.781], [3.106, 3.586, -2.781], [4.659, 6.276, -2.781], [4.659, 0.897, -2.781], [6.212, 3.586, -2.781], [7.765, 6.276, -2.781], [0.0, 0.0, -2.193], [10.871, 2.69, -2.193], [12.424, 5.38, -2.193], [7.765, 8.069, -2.193], [4.659, 2.69, -2.193], [6.212, 5.38, -2.193], [10.871, 8.069, -2.193], [7.765, 2.69, -2.193], [9.318, 5.38, -2.193], [0.0, 0.0, -0.294], [10.871, 2.69, -0.294], [12.424, 5.38, -0.294], [7.765, 8.069, -0.294], [4.659, 2.69, -0.294], [6.212, 5.38, -0.294], [10.871, 8.069, -0.294], [7.765, 2.69, -0.294], [9.318, 5.38, -0.294], [7.765, 0.897, 0.294], [9.318, 3.586, 0.294], [10.871, 6.276, 0.294], [1.553, 0.897, 0.294], [3.106, 3.586, 0.294], [4.659, 6.276, 0.294], [4.659, 0.897, 0.294], [6.212, 3.586, 0.294], [7.765, 6.276, 0.294], [7.765, 0.897, 2.193], [9.318, 3.586, 2.193], [10.871, 6.276, 2.193], [1.553, 0.897, 2.193], [3.106, 3.586, 2.193], [4.659, 6.276, 2.193], [4.659, 0.897, 2.193], [6.212, 3.586, 2.193], [7.765, 6.276, 2.193], [0.0, 0.0, 2.781], [10.871, 2.69, 2.781], [12.424, 5.38, 2.781], [7.765, 8.069, 2.781], [4.659, 2.69, 2.781], [6.212, 5.38, 2.781], [10.871, 8.069, 2.781], [7.765, 2.69, 2.781], [9.318, 5.38, 2.781], [0.002, -0.001, 4.67], [10.871, 2.684, 4.672], [12.428, 5.382, 4.664], [7.764, 8.07, 4.668], [4.659, 2.688, 4.666], [6.212, 5.384, 4.671], [10.872, 8.072, 4.673], [7.765, 2.688, 4.666], [9.316, 5.381, 4.665], [7.772, 0.896, 5.287], [9.316, 3.586, 5.273], [10.873, 6.272, 5.267], [1.552, 0.888, 5.3], [3.107, 3.588, 5.274], [4.659, 6.279, 5.299], [4.653, 0.897, 5.287], [6.211, 3.587, 5.276], [7.764, 6.28, 5.29], [9.307, 3.59, 7.142], [3.113, 3.592, 7.143], [10.876, 6.276, 7.136], [6.21, 3.589, 7.149], [4.652, 0.893, 7.171], [7.773, 0.892, 7.171], [7.763, 6.289, 7.171], [1.552, 0.869, 7.187], [4.659, 6.288, 7.186], [1.554, 2.685, 7.743], [10.871, 8.059, 7.739], [9.32, 5.384, 7.759], [4.658, 2.702, 7.776], [7.759, 2.697, 7.774], [12.424, 5.377, 7.789], [6.214, 5.374, 7.79], [7.768, 8.067, 7.846], [9.314, 0.0, 7.858], [10.846, 2.695, 9.574], [10.87, 8.049, 9.603], [9.364, 5.417, 9.615], [4.639, 2.67, 9.639], [7.772, 2.661, 9.639], [12.388, 5.4, 9.658], [6.222, 5.378, 9.648], [3.178, 0.015, 9.758], [9.252, 0.022, 9.778], [9.323, 3.595, 10.291], [4.737, 0.931, 10.301], [7.675, 0.922, 10.32], [10.87, 6.289, 10.308], [3.089, 3.576, 10.364], [7.757, 6.234, 10.39], [4.681, 6.236, 10.401], [1.562, 0.891, 10.432], [6.205, 3.581, 10.431], [6.181, 1.606, 12.097], [4.512, 4.568, 12.08], [8.122, 4.545, 12.043], [1.918, 2.409, 12.286], [6.244, 7.29, 12.312], [10.981, 6.51, 12.656], [8.675, 8.052, 13.764], [13.21, 7.96, 13.891], [6.328, 4.022, 14.208], [10.977, 4.267, 14.272], [8.67, 2.518, 14.819], [4.024, 2.498, 14.96], [4.08, 5.773, 15.506], [8.573, 5.82, 15.383], [1.634, 0.367, 15.858], [6.363, 0.275, 15.843], [6.376, 3.808, 17.091], [10.964, 3.863, 17.072], [8.687, 2.455, 17.751], [3.999, 2.475, 17.875], [6.277, 6.435, 17.962], [11.04, 6.436, 18.04], [13.322, 7.939, 18.53], [8.656, 7.807, 18.437], [4.009, 4.796, 19.435], [8.668, 4.549, 19.661], [1.818, 1.856, 19.929], [6.187, 1.845, 19.939], [6.383, 6.665, 20.97], [10.947, 6.666, 20.991], [13.327, 7.886, 21.36], [8.66, 8.298, 21.572], [6.556, 4.002, 21.76], [10.761, 3.998, 21.767]]}, "structure_relaxed_in_r2scan": {"lattice_angstrom": [[9.318, 0.0, 0.0], [4.659, 8.069, 0.0], [3.965, -0.127, 37.188]], "species": ["Er", "Er", "Er", "Er", "Er", "Er", "Er", "Er", "Pt", "Pt", "Pt", "Pt", "Al", "Al", "Al", "Al", "Al", "Al", "Al", "Al", "Al", "N", "N", "N", "N", "N", "N", "N", "N", "N", "Al", "Al", "Al", "Al", "Al", "Al", "Al", "Al", "Al", "N", "N", "N", "N", "N", "N", "N", "N", "N", "Al", "Al", "Al", "Al", "Al", "Al", "Al", "Al", "Al", "N", "N", "N", "N", "N", "N", "N", "N", "N", "Al", "Al", "Al", "Al", "Al", "Al", "Al", "Al", "Al", "N", "N", "N", "N", "N", "N", "N", "N", "N", "Al", "Al", "Al", "Al", "Al", "Al", "Al", "Al", "Al", "N", "N", "N", "N", "N", "N", "N", "N", "N", "Al", "Al", "Al", "Al", "Al", "Al", "Al", "Al", "Al", "N", "N", "N", "N", "N", "N", "N", "N", "N", "Al", "Al", "Al", "Al", "Al", "Al", "Al", "Al", "Al", "N", "N", "N", "N", "N", "N", "N", "N", "N", "Al", "Al", "Al", "Al", "Al", "Al", "Al", "Al", "Al", "N", "N", "N", "N", "N", "N", "N", "N", "N", "Al", "Al", "Al", "Al", "Al", "Al", "Al", "Al", "Al", "N", "N", "N", "N", "N", "N", "N", "N", "N", "Er", "Er", "Er", "Er", "Er", "Er", "Pt", "Pt", "Pt", "Pt", "Er", "Er", "Er", "Er", "Er", "Er", "Er", "Er", "Pt", "Pt", "Pt", "Pt", "Er", "Er", "Er", "Er", "Er", "Er", "Er", "Er", "Pt", "Pt", "Pt", "Pt"], "cartesian_positions_angstrom": [[9.335, 3.188, -15.216], [4.656, 2.489, -15.179], [4.654, 6.203, -14.177], [9.341, 6.596, -13.592], [7.516, 0.98, -13.52], [1.835, 0.97, -13.473], [2.665, 3.928, -12.92], [6.649, 3.904, -12.921], [4.672, 1.554, -12.664], [9.328, 3.032, -12.494], [11.881, 6.623, -12.416], [6.783, 6.582, -12.449], [4.65, 8.028, -10.361], [4.658, 2.63, -10.367], [10.871, 8.047, -10.354], [7.762, 8.037, -10.352], [10.784, 2.657, -10.3], [7.845, 2.657, -10.304], [9.313, 5.324, -10.227], [6.234, 5.493, -10.195], [12.407, 5.493, -10.184], [3.091, 3.612, -9.818], [6.222, 3.613, -9.813], [4.655, 0.867, -9.675], [1.544, 0.87, -9.7], [7.768, 0.875, -9.69], [4.662, 6.297, -9.594], [10.812, 6.279, -9.596], [7.822, 6.279, -9.587], [9.315, 3.58, -9.55], [3.1, 3.59, -7.826], [6.216, 3.59, -7.827], [4.658, 0.886, -7.785], [1.553, 0.887, -7.787], [7.762, 0.889, -7.783], [4.661, 6.291, -7.718], [10.847, 6.285, -7.717], [7.787, 6.284, -7.712], [9.317, 3.585, -7.694], [4.658, 2.702, -7.23], [3.1, 5.371, -7.183], [6.218, 5.369, -7.178], [1.574, 2.682, -7.182], [7.743, 2.684, -7.179], [6.211, 0.009, -7.158], [3.104, 0.011, -7.157], [9.317, 0.014, -7.158], [9.318, 5.376, -7.113], [0.0, 0.009, -5.265], [10.882, 2.686, -5.277], [12.422, 5.373, -5.275], [7.764, 8.077, -5.266], [4.659, 2.696, -5.302], [6.213, 5.373, -5.273], [10.87, 8.077, -5.266], [7.753, 2.686, -5.276], [9.318, 5.38, -5.238], [7.764, 0.898, -4.674], [9.318, 3.576, -4.684], [10.876, 6.28, -4.675], [1.554, 0.899, -4.674], [3.111, 3.584, -4.684], [4.658, 6.276, -4.688], [4.658, 0.907, -4.683], [6.207, 3.585, -4.683], [7.76, 6.279, -4.675], [7.765, 0.897, -2.781], [9.318, 3.586, -2.781], [10.871, 6.276, -2.781], [1.553, 0.897, -2.781], [3.106, 3.586, -2.781], [4.659, 6.276, -2.781], [4.659, 0.897, -2.781], [6.212, 3.586, -2.781], [7.765, 6.276, -2.781], [0.0, 0.0, -2.193], [10.871, 2.69, -2.193], [12.424, 5.38, -2.193], [7.765, 8.069, -2.193], [4.659, 2.69, -2.193], [6.212, 5.38, -2.193], [10.871, 8.069, -2.193], [7.765, 2.69, -2.193], [9.318, 5.38, -2.193], [0.0, 0.0, -0.294], [10.871, 2.69, -0.294], [12.424, 5.38, -0.294], [7.765, 8.069, -0.294], [4.659, 2.69, -0.294], [6.212, 5.38, -0.294], [10.871, 8.069, -0.294], [7.765, 2.69, -0.294], [9.318, 5.38, -0.294], [7.765, 0.897, 0.294], [9.318, 3.586, 0.294], [10.871, 6.276, 0.294], [1.553, 0.897, 0.294], [3.106, 3.586, 0.294], [4.659, 6.276, 0.294], [4.659, 0.897, 0.294], [6.212, 3.586, 0.294], [7.765, 6.276, 0.294], [7.765, 0.897, 2.193], [9.318, 3.586, 2.193], [10.871, 6.276, 2.193], [1.553, 0.897, 2.193], [3.106, 3.586, 2.193], [4.659, 6.276, 2.193], [4.659, 0.897, 2.193], [6.212, 3.586, 2.193], [7.765, 6.276, 2.193], [0.0, 0.0, 2.781], [10.871, 2.69, 2.781], [12.424, 5.38, 2.781], [7.765, 8.069, 2.781], [4.659, 2.69, 2.781], [6.212, 5.38, 2.781], [10.871, 8.069, 2.781], [7.765, 2.69, 2.781], [9.318, 5.38, 2.781], [0.002, -0.002, 4.681], [10.87, 2.684, 4.682], [12.429, 5.38, 4.674], [7.765, 8.07, 4.68], [4.658, 2.687, 4.677], [6.211, 5.383, 4.681], [10.873, 8.071, 4.685], [7.765, 2.686, 4.677], [9.317, 5.38, 4.675], [7.773, 0.896, 5.275], [9.317, 3.586, 5.262], [10.875, 6.27, 5.253], [1.554, 0.888, 5.287], [3.106, 3.587, 5.262], [4.66, 6.279, 5.287], [4.655, 0.896, 5.275], [6.212, 3.587, 5.261], [7.765, 6.279, 5.275], [9.308, 3.588, 7.153], [3.112, 3.589, 7.151], [10.88, 6.274, 7.14], [6.21, 3.587, 7.152], [4.655, 0.892, 7.182], [7.777, 0.89, 7.182], [7.765, 6.288, 7.176], [1.554, 0.868, 7.196], [4.662, 6.286, 7.196], [1.553, 2.683, 7.724], [10.875, 8.055, 7.71], [9.324, 5.385, 7.73], [4.658, 2.701, 7.745], [7.758, 2.696, 7.743], [12.425, 5.374, 7.761], [6.218, 5.372, 7.762], [7.77, 8.065, 7.814], [9.318, -0.001, 7.831], [10.842, 2.698, 9.577], [10.878, 8.05, 9.597], [9.367, 5.418, 9.607], [4.643, 2.668, 9.635], [7.766, 2.667, 9.635], [12.393, 5.39, 9.657], [6.229, 5.368, 9.649], [3.181, 0.009, 9.756], [9.259, 0.014, 9.79], [9.315, 3.601, 10.236], [4.743, 0.923, 10.239], [7.685, 0.922, 10.269], [10.878, 6.288, 10.264], [3.09, 3.569, 10.313], [7.765, 6.233, 10.334], [4.686, 6.229, 10.339], [1.573, 0.893, 10.386], [6.202, 3.574, 10.359], [6.191, 1.604, 12.097], [4.525, 4.569, 12.089], [8.207, 4.552, 12.048], [1.99, 2.359, 12.262], [6.271, 7.256, 12.308], [10.998, 6.525, 12.618], [8.669, 8.054, 13.768], [13.256, 7.944, 13.868], [6.343, 3.913, 14.079], [10.935, 4.268, 14.138], [8.667, 2.505, 14.766], [4.023, 2.51, 14.9], [4.068, 5.758, 15.416], [8.555, 5.814, 15.305], [1.636, 0.336, 15.683], [6.342, 0.226, 15.642], [6.35, 3.789, 16.944], [10.947, 3.856, 16.901], [8.668, 2.482, 17.713], [3.972, 2.509, 17.756], [6.264, 6.442, 17.693], [10.986, 6.423, 17.794], [13.285, 7.903, 18.258], [8.637, 7.828, 18.241], [3.97, 4.843, 19.212], [8.664, 4.64, 19.433], [1.724, 1.877, 19.572], [6.213, 1.873, 19.615], [6.364, 6.742, 20.666], [10.918, 6.738, 20.751], [13.303, 7.884, 21.071], [8.645, 8.336, 21.243], [6.506, 4.044, 21.324], [10.767, 4.014, 21.328]]}}], "notes_on_the_results": {"notes": ["the search could add or remove atoms at the chemical potentials given, as if from a reservoir, and the interface energy includes what that gained; had the two crystals been their only source, with pure elements left over, the same cells would give 1.41 J/m², or less if those elements reacted in turn"]}, "run_times": ["structure search with the learned potential PET-MAD (208 atoms): 842 s on 16 vCPUs (AMD EPYC).", "r²SCAN relaxation in our DFT code (208 atoms): 230 s on 16 vCPUs (AMD EPYC).", "r²SCAN single point in our DFT code (208 atoms): 2,114 s on 16 vCPUs (Intel Xeon)."]}